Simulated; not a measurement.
{"formula": "ZrNb2Al4", "space_group": "I4/mmm", "property": "orbital make-up of the electronic states", "method": {"name": "r²SCAN, with Löwdin's projections of the states", "program": "our DFT code", "known_error": "In our tests on 61 crystals, our DFT code and VASP agreed within 0.05 eV on a centre and 1 point on a share nine times in ten, but another choice of orbitals often changes a share by 10 to 60% of itself, and typically moves a centre by 0.1 eV, or by 0.3 for an early metal's d and 0.7 for a metal's p."}, "notes": ["Our DFT code projects the states on free atoms' orbitals, made orthogonal by Löwdin's method, and our own script averages over energy, so counts and shares are approximate.", "A shell's centre is the mean energy of the middle 80% of its filled states, over all its element's atoms, and its marks are the means around their 10% and 90% points. Its count includes its share of the bonds, so a formally empty shell has one too.", "Energies are from the Fermi level, and states are counted down to −17 eV. A shell may have gaps between its marks, so its centre is a mean and needn't be a level. Weight in a distant band can pull a mark far out, and the centre too.", "Densities of states are of both spins, and are converged to about 5%, except beside narrow peaks and in dips. Those at the Fermi level are averaged over about 0.1 eV, so beside a steep edge they take in its tail.", "The rest of the states lies in shells that aren't named, such as most elements' outer s, or in no orbital, as between the atoms. Most metals' empty p shells aren't projected on, so their neighbours' counts and shares take in part of that weight."], "structure": {"cell": {"a": 6.738, "c": 5.415}, "sites": [["Zr", "2a", 0, 0, 0], ["Nb", "4d", 0, 0.5, 0.25], ["Al", "8h", 0.3047, 0.3047, 0]], "relaxed_in": "r²SCAN", "starting_structure": "a calculated one from the Alexandria database"}, "values": {"filled_shells": {"Zr 4d": {"electrons_per_atom": 3.0, "centre_eV": -1.75, "lower_mark_eV": -5.1, "upper_mark_eV": -0.4}, "Nb 4d": {"electrons_per_atom": 4.4, "centre_eV": -2.16, "lower_mark_eV": -4.8, "upper_mark_eV": -0.6}, "Al 3p": {"electrons_per_atom": 2.2, "centre_eV": -3.03, "lower_mark_eV": -6.6, "upper_mark_eV": -0.9}}, "states_at_the_fermi_level_per_eV_per_atom": 0.2, "mean_states_per_eV_per_atom_in_ranges_from_the_fermi_level": {"−1.5 to 0 eV": 0.68, "−0.3 to 0 eV": 0.25, "0 to 0.3 eV": 0.47, "0 to 1.5 eV": 0.48}, "shares_at_the_fermi_level_percent": {"Nb 4d": 46, "Zr 4d": 32, "Al 3p": 15, "the rest": 7}, "states_at_the_fermi_level_per_eV_per_atom_of_its_element": {"Zr 4d": 0.45, "Nb 4d": 0.32, "Al 3p": 0.054}}, "ground_state": {"method": "r²SCAN", "program": "our DFT code", "energy_above_hull_meV_per_atom": 22, "magnetic_order": "none"}, "notes_on_the_results": {"notes": ["Within 1.5 eV of the Fermi level the density of states, per eV and atom and averaged over about 0.1 eV, is highest (1.12) at −0.95 eV. It stays above half of that from −1.88 to −0.53 eV, which reaches beyond those 1.5 eV. Within 1.5 eV of the Fermi level it is lowest (0.16) at −0.05 eV."]}, "run_times": {"this_property": ["Our DFT code, r²SCAN single point with density of states (7 atoms, 9×9×9 k-mesh, 16×16×16 k-mesh for the density of states): 12 s on 16 vCPUs (AMD EPYC)."]}}